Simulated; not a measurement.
{"formula": "NbMnPd2", "space_group": "P4/mmm", "property": "magnetic moments under pressure", "method": {"name": "r²SCAN, from cells of slightly less and more volume with the shape and atoms relaxed, at 0 K", "program": "dft", "known_error": "In our tests of r²SCAN on three strongly magnetic metals, the net moment's fall with pressure was within 12% of the measured one in two of them, but three times too small in YFe₂, and in 29 crystals whose d ln m/d ln V was 1 or more, another meta-GGA found no magnetic order in half, and typically differed by a factor of two in the rest."}, "notes": ["The remaining notes are on the crystal's structure and ground state.", "r²SCAN can give a metal moments that are too large, or that the real one lacks, and can choose the wrong order."], "structure": {"cell": {"a": 3.917, "c": 3.963}, "sites": [["Nb", "1a", 0, 0, 0], ["Mn", "1c", 0.5, 0.5, 0], ["Pd", "2e", 0, 0.5, 0.5]], "relaxed_in": "r²SCAN", "starting_structure": "a calculated one from the Alexandria database"}, "values": {"log_moment_slope_with_log_volume": 1.27, "hydrostatic_bulk_modulus_GPa": 161}, "ground_state": {"method": "r²SCAN", "program": "dft", "energy_above_hull_meV_per_atom": 139, "magnetic_order": "ferrimagnetic"}, "notes_on_the_results": {"notes": ["With 2% less and more volume (steps of 0.02 in ln V), and the shape and atoms relaxed, in the same magnetic order, the pressure changes by +3.39 and −3.05 GPa, which is a bulk modulus of 161 GPa. Each 1% of volume changes a by 0.40% and c by 0.19%.", "The integral of the spin density's size, which is 1.33 μB per atom, changes by −2.55% when squeezed and by +2.54% when stretched, so d ln m/d ln V is 1.27. The net moment changes by −0.001 and +0.001 μB per formula unit."]}, "run_times": {"this_property": ["r²SCAN relaxation in a fixed cell, 5 runs (4 atoms, 3,528 k-points, spin-polarised, 1 step): 7 to 13 s each on 16 vCPUs, summing to 51 s."]}}